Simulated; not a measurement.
{"formula": "Ti3BTe", "space_group": "P2_1/m", "property": "plasma frequency and Fermi velocity", "method": {"name": "r²SCAN", "program": "The DFT code and BoltzTraP2 26.3.1", "known_error": "In our tests on 28 metals, its plasma frequencies missed the measured ones by 13% in the median and were mostly too high, most of all in the magnets Fe and FeSn, at 1.7 and 2.6 times the measured."}, "notes": ["BoltzTraP2 interpolated the bands from 976 irreducible k-points. The sums over the Fermi surface are at 300 K, without spin–orbit coupling. The plasma frequency is Drude's, unscreened. All electrons are taken to have one mean free path λ, which isn't calculated. Correlations that make electrons heavier are left out."], "structure": {"cell": {"a": 7.003, "b": 3.342, "c": 7.144, "beta": 113.67}, "sites": [["Ti", "2e", 0.017, 0.25, 0.2232], ["Ti", "2e", 0.3266, 0.25, 0.9113], ["Ti", "2e", 0.6938, 0.25, 0.4154], ["B", "2e", 0.0576, 0.25, 0.5654], ["Te", "2e", 0.6656, 0.25, 0.7887]], "relaxed_in": "r²SCAN", "starting_structure": "a calculated one from the Alexandria database"}, "values": {"plasma_frequency_eV": 2.7, "rms_fermi_velocity_1e5_m_per_s": 2.58, "resistivity_times_mean_free_path_1e-16_ohm_m2": 18.9, "lowest_plasma_frequency_eV": 2.23, "highest_plasma_frequency_eV": 3.26, "resistivity_times_mean_free_path_along_best_axis_1e-16_ohm_m2": 13.5, "resistivity_times_mean_free_path_along_worst_axis_1e-16_ohm_m2": 26.7}, "ground_state": {"method": "r²SCAN", "program": "dft", "energy_above_hull_meV_per_atom": 87, "magnetic_order": "none"}, "notes_on_the_results": {"notes": ["The plasma frequency is 3.26 eV along b, 2.51 along a and 2.23 normal to the ab plane, with a root mean square of 2.70. On their own k-mesh, these sums have 0.64 states per eV and atom at the Fermi level.", "The resistivity times λ is 13.5 × 10⁻¹⁶ Ω m² along b, 21.4 at 9° from the normal to the bc plane and 26.7 at 9° from c, with a harmonic mean of 18.9."]}, "run_times": {"this_property": ["r²SCAN single point with band energies, 5 runs (10 atoms, 300 k-points): from 9 s to 20 s (both of those: bands at 320 k-points) on 16 vCPUs, summing to 73 s.", "BoltzTraP2, band interpolation and Boltzmann transport, 3 runs (10 atoms, 8 bands): from 3 s (136 irreducible k-points) to 5 s (976 irreducible k-points) on 4 vCPUs (AMD EPYC), summing to 12 s.", "Together these used 20 vCPU-minutes."]}}